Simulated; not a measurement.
{"material": "amorphous Si₈₆Ca₈B₆ oxynitride with 35% N", "family": "silicate glasses and oxynitrides", "design": {"base": "Si", "second": "B", "second_percent": 6, "third": "Ca", "third_percent": 8, "fourth": null, "fourth_percent": 0, "nitrogen": 35}, "nominal_atomic_percent": {"B": 2.3, "Ca": 3.07, "N": 21.58, "O": 40.08, "Si": 32.97}, "method": "The learned potential PET-MAD-S 1.6 cooled 6 melts of about 100 atoms (starting temperature 4000 to 4500 K) at 110 to 120 K/ps, with its pressure corrected to DFT's, to 45% of their starting temperature, and then to 300 K in a few ps. r²SCAN+rVV10 then relaxed each glass's atoms and volume at 0 K. Springs kept the hot anions from pairing. So fast a quench leaves more disorder than a real glass has, and the composition may really crystallise or unmix. VASP then calculated the cells in r²SCAN+rVV10 at one k-point, without spin. A learned potential proposes how the ions follow a strain or a field, and directions in which it slides are pinned. That can leave one cell's modulus a fifth too high. The moduli are Voigt's averages, an upper bound. Neighbours are counted within 1.32 times the cation's usual distance to its three nearest anions, and their means are over the cations. The mean bond length averages each kind of bond's median. The formation energy is from the elements' crystals and molecules, with no correction. The electrons' responses are plain r²SCAN's. The spectrum is of independent electrons on a finer mesh, with the empty bands raised by HSE06's shift. Tauc's line is fitted where α is 30,000 to 200,000 per cm, and no gap is given where it ends well below the cells' lowest transitions. The index is at 633 nm, from ε∞ in a finite field, with that spectrum's dispersion.", "check_against_measurements": {"summary": "Against measurements on dense films and bulk glasses of oxides and oxynitrides, this method's mean error, and its root-mean-square error in a change, were: density 1% low and 5% (45 cases); Young's modulus 18% low and 21% (29 cases); index 1% high and 3% (34 cases); dielectric constant κ 3% low and 37% (76 cases); Tauc gap 13% low and 23% (31 cases, and 1 with no value). Over amorphous materials of all sorts, they were 1% high and 2% for 50 bond lengths, and 1% high and 13% for 53 coordination numbers. No formation energy or thermal conductivity was compared.", "properties": {"density": {"bar": "met", "least_change_taken_as_resolved": "12%"}, "Young's modulus": {"bar": "missed, with an error in a change of 21% (23% among films), against a bar of 11% and 64% for predicting no change", "least_change_taken_as_resolved": "26%"}, "refractive index": {"bar": "missed, with an error in a change of 4.1% among films, against a bar of 3.5% and 19% for predicting no change", "least_change_taken_as_resolved": "7%"}, "dielectric constant κ": {"bar": "missed, with an error in a change of 37% (45% among films), against a bar of 15% and 90% for predicting no change", "least_change_taken_as_resolved": "45%"}, "Tauc gap": {"bar": "missed, with an error in a change of 23%, against a bar of 9% and 39% for predicting no change", "least_change_taken_as_resolved": "26%"}, "mean bond length": {"bar": "missed, with an error in a change of 2.7% among films, against a bar of 2% and 22% for predicting no change", "least_change_taken_as_resolved": "4%"}, "mean coordination number": {"bar": "missed, with an error in a change of 13% (15% among films), against a bar of 10% and 69% for predicting no change", "least_change_taken_as_resolved": "17%"}}}, "density_g_per_cm3": {"mean": 2.614, "standard_error": 0.041, "cells": 6}, "youngs_modulus_gpa": {"mean": 115.759, "standard_error": 5.753, "cells": 6}, "refractive_index": {"mean": 1.695, "standard_error": 0.019, "cells": 4}, "static_dielectric_constant": {"mean": 6.234, "standard_error": 0.274, "cells": 4}, "tauc_gap_ev": {"mean": 5.271, "standard_error": 0.12, "cells": 4}, "mean_coordination": {"mean": 4.095, "standard_error": 0.021, "cells": 6}, "mean_bond_length_angstrom": {"mean": 1.753, "standard_error": 0.009, "cells": 6}, "formation_energy_ev_per_atom": {"mean": -2.222, "standard_error": 0.012, "cells": 6}, "neighbours": {"B": {"N": {"number": 1.357, "median_distance_angstrom": 1.446}, "O": {"number": 1.643, "median_distance_angstrom": 1.383}}, "Ca": {"N": {"number": 1.722, "median_distance_angstrom": 2.437}, "O": {"number": 4.389, "median_distance_angstrom": 2.486}}, "N": {"B": {"number": 0.146, "median_distance_angstrom": 1.446}, "Ca": {"number": 0.238, "median_distance_angstrom": 2.437}, "Si": {"number": 2.623, "median_distance_angstrom": 1.724}}, "O": {"B": {"number": 0.095, "median_distance_angstrom": 1.383}, "Ca": {"number": 0.326, "median_distance_angstrom": 2.486}, "Si": {"number": 1.872, "median_distance_angstrom": 1.633}}, "Si": {"N": {"number": 1.714, "median_distance_angstrom": 1.724}, "O": {"number": 2.276, "median_distance_angstrom": 1.633}}}, "spectrum": {"note": "Near and below the gap it includes the defect states that so fast a quench leaves.", "photon_energy_ev": [4.3, 4.8, 5.3, 5.8, 6.3, 6.8, 7.3, 7.8, 8.3], "epsilon_2": [0.004, 0.022, 0.103, 0.133, 0.212, 0.517, 0.765, 1.029, 1.452]}, "notes_on_the_results": {"remarks": ["HSE06's highest filled and lowest empty levels at Γ, which may be a defect's, lie 3.49, 4.40, 3.96, 5.20 eV apart in the cells. It puts the six levels on each side of the gap 1.00 eV further apart, on average, than r²SCAN does.", "Tauc's line is fitted to the cells' mean r²SCAN spectrum of independent electrons, raised by that much, where α is 30,000 to 200,000 cm⁻¹. α first reaches 10,000 cm⁻¹ at 5.20 eV and 100,000 cm⁻¹ at 6.95 eV.", "The cells' own indices are 1.687, 1.694, 1.745, 1.652, and those cells' mean density is 2.628 g/cm³."]}, "run_times": ["melt and quench on the learned potential PET-MAD-S 1.6, 6 runs (99 to 102 atoms): 3,271 to 5,141 s each on 4 vCPUs (AMD EPYC, Intel Xeon).", "r²SCAN+rVV10 relaxation in VASP, 6 runs (99 to 102 atoms): 239 to 806 s each on 16 vCPUs (AMD EPYC, Intel Xeon).", "r²SCAN response to a field in VASP, 4 runs (99 to 102 atoms): 588 to 1,860 s each on 16 vCPUs (AMD EPYC, Intel Xeon).", "r²SCAN+rVV10 force constants in VASP, 4 runs (99 to 102 atoms): 359 to 675 s each on 16 vCPUs (AMD EPYC, Intel Xeon).", "r²SCAN+rVV10 elastic constants in VASP, 6 runs (99 to 102 atoms): 588 to 1,296 s each on 16 vCPUs (AMD EPYC, Intel Xeon).", "HSE06 levels in VASP, 4 runs (99 to 102 atoms): 110 to 130 s each on 16 vCPUs (AMD EPYC, Intel Xeon).", "r²SCAN optical spectrum in VASP, 4 runs (99 to 102 atoms): 362 to 762 s each on 16 vCPUs (AMD EPYC, Intel Xeon)."]}